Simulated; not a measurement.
{"material": "amorphous As₂₁Si₁₅Te₆₄", "nominal_atomic_percent": {"As": 21.0, "Si": 15.0, "Te": 64.0}, "how_its_cells_were_made": "A learned potential (a NEP) cooled 6 melts of about 100 atoms (starting temperature 1200 K) at 0.7 K/ps, under 0.3 GPa, and another, PET-MAD, annealed them. VASP, in r²SCAN+rVV10 without spin, then relaxed each glass's atoms and volume at 0 K. The melts were cooled under a load, which was chosen to bring six trial glasses near their measured densities. So fast a quench leaves more disorder than a real glass has, and the composition may really crystallise or unmix.", "cell": "Number 4 of 5. One cell's values scatter about the glass's.", "atoms_in_the_cell": {"As": 20, "Si": 15, "Te": 62}, "structure": {"method": "A learned potential's quench, last relaxed in r²SCAN+rVV10 by our DFT code.", "cubic_cell_side_angstrom": 14.837, "positions_angstrom": {"As": [[7.0, 6.54, 5.54], [12.92, 2.35, 7.76], [9.36, 3.79, 6.44], [4.73, 11.39, 12.12], [12.64, 12.46, 13.33], [11.35, 7.22, 14.14], [9.5, 0.71, 8.91], [6.35, 14.31, 0.7], [14.18, 12.17, 4.93], [4.62, 6.64, 8.61], [1.03, 0.29, 6.78], [10.68, 1.65, 6.93], [11.21, 10.27, 6.58], [7.57, 12.45, 1.83], [3.19, 2.26, 13.13], [8.89, 5.89, 11.9], [7.98, 7.38, 14.73], [1.67, 13.15, 5.38], [12.7, 5.81, 5.47], [9.55, 5.5, 14.27]], "Si": [[4.37, 8.89, 9.36], [3.8, 1.46, 9.85], [14.77, 7.37, 12.48], [1.99, 4.23, 13.86], [2.01, 13.62, 2.99], [9.38, 12.73, 0.33], [1.44, 4.64, 5.84], [8.03, 8.77, 8.16], [4.7, 6.94, 6.21], [11.06, 13.97, 12.3], [11.44, 0.02, 10.13], [5.34, 0.49, 2.58], [11.21, 12.61, 7.21], [4.79, 12.55, 0.47], [12.64, 4.74, 7.62]], "Te": [[0.21, 12.65, 1.48], [11.26, 1.32, 13.67], [12.79, 12.98, 9.13], [6.97, 3.15, 7.32], [9.25, 13.39, 3.68], [3.73, 9.17, 5.51], [8.79, 12.93, 12.71], [12.63, 2.23, 10.38], [10.29, 5.42, 8.25], [14.55, 8.2, 0.01], [3.41, 5.15, 0.92], [3.93, 12.55, 8.71], [1.32, 4.05, 8.32], [10.61, 10.49, 0.7], [2.97, 12.73, 13.59], [1.34, 13.48, 8.85], [12.42, 10.27, 11.86], [1.84, 5.83, 11.86], [9.53, 8.97, 13.19], [5.13, 8.84, 2.69], [14.47, 3.61, 14.6], [5.48, 14.48, 10.1], [3.99, 12.0, 2.89], [3.77, 4.94, 4.94], [6.48, 6.62, 12.69], [6.06, 10.6, 14.33], [13.82, 5.86, 1.42], [4.85, 3.28, 11.31], [12.49, 6.4, 11.86], [6.47, 10.34, 9.39], [1.64, 1.39, 11.15], [12.33, 14.11, 5.46], [12.71, 3.73, 3.88], [2.89, 0.96, 2.03], [3.28, 1.78, 7.31], [5.75, 3.72, 0.3], [5.52, 14.02, 4.74], [6.45, 6.43, 2.98], [12.69, 8.51, 3.17], [3.55, 9.01, 11.78], [2.44, 8.55, 1.37], [9.87, 5.03, 3.14], [6.63, 2.63, 2.83], [0.73, 10.18, 2.99], [8.87, 13.23, 7.9], [14.7, 0.43, 14.39], [0.37, 9.72, 11.53], [13.86, 10.36, 6.86], [8.5, 1.99, 13.27], [7.2, 6.44, 8.93], [8.75, 3.44, 10.99], [7.55, 1.09, 5.47], [11.32, 11.07, 3.45], [2.37, 9.55, 8.03], [14.21, 6.11, 8.98], [10.29, 9.48, 9.03], [14.61, 13.68, 12.13], [7.94, 9.0, 5.66], [0.55, 2.77, 4.4], [10.03, 7.7, 2.79], [10.51, 14.77, 1.41], [0.28, 6.77, 5.28]]}}, "density": {"method": "The volume that VASP's r²SCAN+rVV10 gave after the learned potential's quench.", "known_error": "It was about 4% under the measured density in 32 chalcogenide glasses and films.", "g_per_cm3": 5.0}, "thermal_conductivity": {"method": "Calculated by the harmonic theory of Allen and Feldman, in r²SCAN+rVV10 without spin, by our plane-wave PAW DFT code. That relaxed the cell's atoms again at its volume, to 0.003 eV/Å, and found its force constants by perturbation theory, at 300 eV and Γ. They were interpolated to 4×4×4 wavevectors. The long-ranged forces of the Born charges are left out in this cell, where the filled and empty levels at that k-point, which may be a defect's, lie within 0.5 eV, and the levels there are smeared by 0.05 eV. A mode's diffusivity sums its couplings to the others by the heat flux, and we gave that sum's delta function a Gaussian's standard deviation of 0.33 meV, which is four spacings of the lower half of the modes. The modes have Bose–Einstein statistics, and the structure is frozen at every temperature. Anharmonicity, the long free paths of sound waves, any electrons' heat and a film's interfaces are left out.", "known_error": "It usually reads low, and it failed its check on changes. For about 35 chalcogenide glasses and films at room temperature, it gave a median of about 0.75 of the measured value, and 0.6 to 1.15 for eight in ten. Most bulk selenides read about 0.7, as did Ge₂Sb₂Te₅, the best-measured film, while one laboratory's films and two Te-rich glasses mostly read high. It followed the changes among bulk Ge–Ga–Se glasses, but among like tellurides it did worse than assuming none. Other temperatures are unchecked, and many such glasses soften or crystallise below 600 K.", "at_300_k_w_per_m_k": 0.124, "along_x_y_and_z_at_300_k_w_per_m_k": [0.125, 0.123, 0.125], "by_temperature_w_per_m_k": {"100 K": 0.118, "150 K": 0.121, "200 K": 0.123, "250 K": 0.124, "300 K": 0.124, "400 K": 0.125, "500 K": 0.125, "600 K": 0.125}}, "notes_on_the_results": {"remarks": ["One melt gave no relaxation. The relaxation stalled."]}, "run_times": ["r²SCAN+rVV10 relaxation, perturbation theory and Allen–Feldman sums in our DFT code (97 atoms): 844 s on 16 vCPUs (AMD EPYC)."]}